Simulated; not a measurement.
{"formula": "Sr2MgPaS5", "space_group": "Cmc2_1", "property": "relaxed structure and formation energy", "method": {"name": "r²SCAN", "program": "dft", "known_error": "On compounds of Pa to Cm in our tests, with or without rVV10, it missed over 50 measured formation enthalpies by 0.07 to 0.08 eV per atom and 147 volumes by 2.2% on average. Its competing phases and elements may have used any of our builds. Put on one zero, their energies agreed within 0.13 meV per atom in nine of ten, but about one magnetic run in fifty ended in another state."}, "notes": ["The values with spin–orbit coupling rest on a further run, with no atom moved and the spins started along c. All the others leave it out. With Pa to Cm we haven't tested the coupling's effect on the formation energy against measurement, and it can differ much between functionals and between programs.", "The hull is built from a list of measured and predicted phases of these elements, in the same method. Most of those were relaxed by a learned potential and then loosely by DFT, which in a few left the potential's cell as it was.", "In our tests the cohesive energies of Th to Cm missed by up to 1 eV per atom.", "A label such as Sr1 counts that element's sites, in the structure's order.", "Our list of phases has no other structure of this formula, so none was compared.", "Few compounds of Pa have been made, so a missing competing phase is likelier than usual.", "A partly filled 5f shell has several states in r²SCAN, and a calculation can end in one that is up to 0.1 eV per atom above the lowest, with another gap and another ranking of the magnetic orders.", "The moments on protactinium are the spins alone, without the orbital moment, which opposes the spin and is usually as large or larger. The real moments on protactinium, and their order, may be quite different, or they may vanish.", "Protactinium has no stable isotope, so this crystal is radioactive.", "Its gap is called direct or indirect in the zone of the magnetic cell, which is twice as large as the crystal's primitive cell and folds its bands. r²SCAN puts the filled 5f levels of protactinium too high and the empty ones too low, so the real gap may be much wider than r²SCAN's.", "With spin–orbit coupling a gap in r²SCAN is usually too narrow, so it needn't be nearer the real one than the gap without.", "r²SCAN can choose the wrong magnetic order, or give one to a crystal that really has none."], "caution": "Some of these results are doubtful; see the notes after them.", "values": {"formation_energy_eV_per_atom": -2.083, "energy_above_hull_meV_per_atom": 40, "cohesive_energy_eV_per_atom": 5.02, "band_gap_eV": 0.57, "gap_is_direct": false, "least_direct_gap_eV": 0.58, "density_g_per_cm3": 4.39, "volume_Å3_per_atom": 24.82, "magnetic_order": "antiferromagnetic", "kind_of_order_is_decided_in_this_method": true, "net_moment_μB_per_formula_unit": 0.0, "formation_energy_with_spin_orbit_eV_per_atom": -2.081, "band_gap_with_spin_orbit_eV": 0.42, "dimensions_of_bonding": 3, "is_polar": true, "nearest_neighbours_Å": {"Mg–S": 2.39, "Pa–S": 2.71, "Sr–S": 2.96}, "neighbours": {"Sr1 and Sr2": "8 S at 2.96 to 3.49 Å", "Mg": "5 S (4 at 2.39 to 2.60 and 1 at 3.23 Å) [distorted MgS₅ trigonal bipyramid]", "Pa": "6 S at 2.71 to 2.77 Å [PaS₆ octahedron, angles 83 to 98°]", "S1": "2 Mg at 2.43 Å (116° apart), 1 Pa at 2.72 Å and 2 Sr at 3.23 and 3.36 Å", "S2": "2 Pa at 2.77 Å (96° apart) and 3 Sr (1 at 3.08 and 2 at 3.18 Å)", "S3": "2 Pa at 2.74 Å (98° apart), 3 Sr (1 at 3.19 and 2 at 3.49 Å) and 1 Mg at 3.23 Å", "S4": "1 Mg at 2.60 Å, 1 Pa at 2.71 Å and 4 Sr (2 at 3.15 and 2 at 3.27 Å)", "S5": "1 Mg at 2.39 Å and 4 Sr (2 at 2.96 and 2 at 2.97 Å)"}, "shortest_distances_of_other_pairs_Å": {"Sr–Mg": 3.83, "Mg–Pa": 3.95, "Sr–Pa": 3.96}, "lowest_mixture_of_other_formulas": [{"formula": "SrPa2S5", "space_group": "P2_1/c", "share_of_atoms": 0.444, "formation_energy_eV_per_atom": -2.088, "structure_is_by_analogy": true}, {"formula": "SrS", "space_group": "Fm-3m", "share_of_atoms": 0.333, "formation_energy_eV_per_atom": -2.464, "structure_is_from": "the Materials Project"}, {"formula": "MgS", "space_group": "Fm-3m", "share_of_atoms": 0.222, "formation_energy_eV_per_atom": -1.677, "structure_is_from": "the Materials Project"}], "energy_above_that_mixture_meV_per_atom": 40}, "structure": {"cell": {"a": 4.123, "b": 17.15, "c": 12.639}, "sites": [["Sr", "4a", 0, 0.1029, 0], ["Sr", "4a", 0, 0.1256, 0.3856], ["Mg", "4a", 0, 0.4796, 0.224], ["Pa", "4a", 0, 0.2133, 0.6753], ["S", "4a", 0, 0.0572, 0.635], ["S", "4a", 0, 0.2813, 0.0294], ["S", "4a", 0, 0.3041, 0.3162], ["S", "4a", 0, 0.3713, 0.6853], ["S", "4a", 0, 0.4978, 0.9103]], "relaxed_in": "r²SCAN", "before_relaxation": {"source": "a calculated one from the Alexandria database", "space_group": "Cmc2_1", "cell": {"a": 4.095, "b": 17.096, "c": 12.726}, "sites": [["Sr", "4a", 0, 0.1034, 0], ["Sr", "4a", 0, 0.1279, 0.386], ["Mg", "4a", 0, 0.4758, 0.2273], ["Pa", "4a", 0, 0.2136, 0.6748], ["S", "4a", 0, 0.0581, 0.6335], ["S", "4a", 0, 0.2811, 0.0303], ["S", "4a", 0, 0.3063, 0.3149], ["S", "4a", 0, 0.371, 0.6864], ["S", "4a", 0, 0.4967, 0.9117]]}}, "notes_on_the_results": {"notes": ["DFT reaches this structure both by itself and after a learned potential has taken the relaxation's first steps. No distortion of lower symmetry was looked for, except any that an order of spins or orbitals brings, so the crystal may be unstable against one.", "Through its 8 S, Sr1 shares faces with 3 Sr, edges with 3 Sr, 4 Mg and 3 Pa, and corners with 4 Sr and 3 Pa. Through its 8 S, Sr2 shares faces with 3 Sr and 1 Pa, edges with 3 Sr, 2 Mg and 2 Pa, and corners with 4 Sr, 3 Mg and 2 Pa. Through its 5 S, Mg shares edges with 6 Sr and 2 Pa, and corners with 3 Sr, 2 Mg (Mg–S–Mg 116°) and 1 Pa. Through its 6 S, Pa shares a face with 1 Sr, edges with 5 Sr, 2 Mg and 2 Pa, and corners with 5 Sr and 1 Mg.", "The formation energy is relative to fcc Sr (ferromagnetic in r²SCAN, unlike the real metal; the moments lower that metal by about 8 meV per Sr atom), hcp Mg, tetragonal Pa and orthorhombic S₈.", "Spin–orbit coupling changes the gap by at most a third, and on average narrows the direct gaps by under a third of the least one, so the bands are taken not to be inverted by it. Its band edges weren't searched for again with spin–orbit coupling, so its gap with that may be too wide."]}, "run_times": {"relaxation_and_ground_state": ["The learned potential PET-MAD, first guess at the structure, which DFT may not use (18 atoms): 18 s on 4 vCPUs (AMD EPYC).", "r²SCAN single point, 2 runs (18 atoms, 24 k-points, spin-polarised): 66 s to 1.9 min each on 4 vCPUs (Intel Xeon).", "r²SCAN single point, 7 runs (spin-polarised): from 42 s (18 atoms, 144 k-points, light settings) to 4.9 min (36 atoms, 80 k-points, light settings) on 16 vCPUs, summing to 15 min.", "r²SCAN relaxation, 2 runs (18 atoms, spin-polarised): 3.0 min (40 k-points, 5 steps) and 12 min (120 k-points, 12 steps) on 16 vCPUs (Intel Xeon).", "r²SCAN single point, 5 runs: from 18 s (18 atoms, 120 k-points, light settings) to 2.2 min (36 atoms, 72 k-points, spin-polarised, light settings) on 16 vCPUs (Intel Xeon), summing to 5.7 min.", "r²SCAN relaxation (36 atoms, 24 k-points, spin-polarised, 7 steps): 1.9 min on 16 vCPUs (Intel Xeon).", "r²SCAN single point with band energies, 4 runs (36 atoms, spin-polarised): from 74 s (12 k-points, bands at 14 k-points) to 9.4 min (48 k-points, bands at 88 k-points) on 16 vCPUs (Intel Xeon), summing to 15 min.", "r²SCAN+SOC single point with band energies (36 atoms, 12 k-points, bands at 14 k-points): 2.1 min on 16 vCPUs (Intel Xeon).", "Together these used 15 vCPU-hours."]}}